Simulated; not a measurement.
{"formula": "FeCrGeSe4", "space_group": "P4_122", "property": "electric field gradients and quadrupole couplings", "method": {"name": "r²SCAN", "program": "dft", "known_error": "In our tests on 74 crystals, none a known magnet or with a U, 83 quadrupole couplings lay typically 10% from the measured ones, but small ones can be far off, and in four salts with nearly degenerate d orbitals Fe's Mössbauer splittings were mostly 1.6 to 3 times too large."}, "notes": ["The gradients are for atoms at rest. Vzz is the tensor's principal value of largest size. A coupling is the size of eQVzz/h, for the isotope's tabulated quadrupole moment Q (Stone, IAEA, INDC(NDS)-0833, 2021). A site's number counts its element's sites in the structure's order.", "The gradients are those of the magnetic state, whose order, uneven filling of the orbitals or slight distortion can give a site a gradient or an asymmetry that the structure's symmetry forbids. Where it makes a site's atoms differ, the largest is given. An NQR line leaves out the hyperfine field of that order, which would split it.", "The remaining notes are on the crystal's structure and ground state.", "Without a U, r²SCAN can turn an insulating sulfide or selenide with moments into a metal, as r²SCAN did GaV₄S₈ in our tests, though most such metals had no gap in HSE06 either.", "r²SCAN can give a metal moments that are too large, or that the real one lacks, and can choose the wrong order."], "caution": "Some of these results are doubtful; see the notes after them.", "values": {"sites": {"Fe": {"Vzz_1e21_V_per_m2": 14.1, "asymmetry": 0.28}, "Cr": {"Vzz_1e21_V_per_m2": -0.5, "asymmetry": 0.82, "Vzz_axis": "at 50° to its shortest bond (to Se)", "isotope": "53Cr", "quadrupole_coupling_size_MHz": 1.81, "highest_NQR_line_MHz": 0.999}, "Ge": {"Vzz_1e21_V_per_m2": -1.1, "asymmetry": 0.73, "isotope": "73Ge", "quadrupole_coupling_size_MHz": 5.21, "highest_NQR_line_MHz": 0.831}, "Se1": {"Vzz_1e21_V_per_m2": 7.49, "asymmetry": 0.52}, "Se2": {"Vzz_1e21_V_per_m2": -6.4, "asymmetry": 0.35}}}, "structure": {"cell": {"a": 7.515, "c": 10.703}, "sites": [["Fe", "4c", 0.2517, 0.2517, 0.375], ["Cr", "4a", 0, 0.2457, 0], ["Ge", "4b", 0.5, 0.2452, 0], ["Se", "8d", 0.0098, 0.2404, 0.7621], ["Se", "8d", 0.2395, 0.482, -0.0017]], "relaxed_in": "r²SCAN", "starting_structure": "a calculated one from the Open Quantum Materials Database"}, "ground_state": {"method": "r²SCAN", "program": "dft", "energy_above_hull_meV_per_atom": 78, "magnetic_order": "ferromagnetic"}, "notes_on_the_results": {"notes": ["By Löwdin's projections, Cr's d orbitals hold 4.74 electrons, and dxy + dx²−y² − (dxz + dyz)/2 − dz² is −0.02, with z along the axis of Vzz. These counts move charge from anions to cations, so they compare only between sites with like neighbours, and to about 0.03 electron. A positive imbalance makes Vzz more positive, but uneven p orbitals, which aren't counted, often outweigh it.", "At Fe, Ge, Se1 and Se2, a coarser mesh of k-points may change the gradient by up to a quarter, or by 0.04 × 10²¹ V/m² where it is small.", "Where the asymmetry is near 1, Vzz's sign and axis say little."]}, "run_times": {"this_property": ["r²SCAN single point with electric field gradients, 2 runs (28 atoms, spin-polarised): 90 s (96 k-points) and 2.5 min (245 k-points) on 16 vCPUs (AMD EPYC).", "r²SCAN single point (28 atoms, 192 k-points, spin-polarised): 9.1 min on 16 vCPUs (Intel Xeon).", "Together these used 3.5 vCPU-hours."]}}